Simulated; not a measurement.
{"formula": "La3Mn2Ge7", "space_group": "Cmmm", "property": "orbital make-up of the electronic states", "method": {"name": "r²SCAN, with Löwdin's projections of the states", "program": "our DFT code", "known_error": "In our tests on 61 crystals, our DFT code and VASP agreed within 0.05 eV on a centre and 1 point on a share nine times in ten, but another choice of orbitals often changes a share by 10 to 60% of itself, and typically moves a centre by 0.1 eV, or by 0.3 for an early metal's d and 0.7 for a metal's p."}, "notes": ["Our DFT code projects the states on free atoms' orbitals, made orthogonal by Löwdin's method, and our own script averages over energy, so counts and shares are approximate.", "A shell's centre is the mean energy of the middle 80% of its filled states, over all its element's atoms, and its marks are the means around their 10% and 90% points. Its count includes its share of the bonds, so a formally empty shell has one too.", "Energies are from the Fermi level, and states are counted down to −12 eV, or −17 for La 5d, Ge 4s and Ge 4p. A shell may have gaps between its marks, so its centre is a mean and needn't be a level. Weight in a distant band can pull a mark far out, and the centre too.", "Densities of states are of both spins, and are converged to about 5%, except beside narrow peaks and in dips. Those at the Fermi level are averaged over about 0.1 eV, so beside a steep edge they take in its tail.", "The rest of the states lies in shells that aren't named, such as most elements' outer s, or in no orbital, as between the atoms. Most metals' empty p shells aren't projected on, so their neighbours' counts and shares take in part of that weight.", "The d shell of La is wide enough to take in part of the neighbours' states, so its weight in the filled states and at the Fermi level can be too high.", "The f shell of La is empty in the free atom, so its count is mixed in from other states, and its weight in the filled states and at the Fermi level depends much on the projection.", "The remaining notes are on the crystal's structure and ground state.", "A non-collinear magnetic order, of which none was calculated, may be lower.", "r²SCAN can give a metal moments that are too large, or that the real one lacks, and can choose the wrong order."], "structure": {"cell": {"a": 4.381, "b": 26.177, "c": 4.481}, "sites": [["La", "2a", 0, 0, 0], ["La", "4j", 0, 0.3165, 0.5], ["Mn", "4i", 0, 0.1276, 0], ["Ge", "2c", 0.5, 0, 0.5], ["Ge", "4i", 0, 0.2231, 0], ["Ge", "4i", 0, 0.4138, 0], ["Ge", "4j", 0, 0.0879, 0.5]], "relaxed_in": "r²SCAN", "starting_structure": "a calculated one from the Alexandria database"}, "values": {"filled_shells": {"La 5d": {"electrons_per_atom": 2.2, "centre_eV": -2.86, "lower_mark_eV": -8.6, "upper_mark_eV": -0.6}, "La 4f": {"electrons_per_atom": 0.2, "centre_eV": -1.57, "lower_mark_eV": -5.3, "upper_mark_eV": -0.2}, "Mn 3d": {"electrons_per_atom": 5.7, "centre_eV": -2.87, "lower_mark_eV": -4.3, "upper_mark_eV": -1.0}, "Ge 4s": {"electrons_per_atom": 1.5, "centre_eV": -8.44, "lower_mark_eV": -10.4, "upper_mark_eV": -4.3}, "Ge 4p": {"electrons_per_atom": 2.7, "centre_eV": -2.76, "lower_mark_eV": -6.7, "upper_mark_eV": -0.8}}, "states_at_the_fermi_level_per_eV_per_atom": 0.6, "mean_states_per_eV_per_atom_in_ranges_from_the_fermi_level": {"−1.5 to 0 eV": 0.52, "−0.3 to 0 eV": 0.43, "0 to 0.3 eV": 0.6, "0 to 1.5 eV": 0.61}, "shares_at_the_fermi_level_percent": {"Ge 4p": 35, "La 5d": 25, "Mn 3d": 24, "Ge 4s": 6, "La 4f": 5, "the rest": 5}, "states_at_the_fermi_level_per_eV_per_atom_of_its_element": {"La 5d": 0.61, "La 4f": 0.12, "Mn 3d": 0.86, "Ge 4s": 0.062, "Ge 4p": 0.36}}, "ground_state": {"method": "r²SCAN", "program": "our DFT code", "energy_above_hull_meV_per_atom": 91, "magnetic_order": "antiferromagnetic"}, "notes_on_the_results": {"notes": ["Within 1.5 eV of the Fermi level the density of states, per eV and atom and averaged over about 0.1 eV, is highest (0.73) at +1.20 eV. Within 1.5 eV of the Fermi level it is lowest (0.36) at −0.25 eV."]}, "run_times": {"this_property": ["Our DFT code, r²SCAN single point with density of states (24 atoms, 8×8×8 k-mesh, 15×15×15 k-mesh for the density of states, spin-polarised): 7.8 min on 16 vCPUs (AMD EPYC)."]}}